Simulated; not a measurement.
{"formula": "SrCo3O(PO4)3", "space_group": "P2_1/m", "property": "band gap", "method": {"name": "HSE06, without phonons or spin–orbit coupling", "program": "dft", "known_error": "In our tests on 44 magnetic insulators of 3d metals, HSE06 missed the measured gap, mostly an edge of absorption, by 0.7 eV on average, and was usually too wide."}, "notes": ["Whether the gap is direct is judged in the zone of the magnetic cell, which is twice as large as the crystal's primitive cell and folds its bands.", "The remaining notes are on the crystal's structure and ground state.", "r²SCAN+U can choose the wrong magnetic order, or give one to a crystal that really has none."], "caution": "The crystal's structure or ground state is in some doubt; see the notes after the results.", "structure": {"cell": {"a": 7.339, "b": 6.358, "c": 10.309, "beta": 99.38}, "sites": [["Sr", "2e", 0.3172, 0.25, 0.7956], ["Co", "2a", 0, 0, 0], ["Co", "2e", 0.3448, 0.25, 0.1977], ["Co", "2e", 0.7895, 0.25, 0.439], ["P", "2e", 0.2174, 0.25, 0.4775], ["P", "2e", 0.6854, 0.25, 0.1096], ["P", "2e", 0.7481, 0.25, 0.7611], ["O", "2e", 0.0226, 0.25, 0.3929], ["O", "2e", 0.116, 0.25, 0.0852], ["O", "2e", 0.3585, 0.25, 0.3842], ["O", "2e", 0.4862, 0.25, 0.0378], ["O", "2e", 0.6555, 0.25, 0.2546], ["O", "2e", 0.7869, 0.25, 0.6196], ["O", "2e", 0.9358, 0.25, 0.8539], ["O", "4f", 0.2088, 0.5514, 0.9182], ["O", "4f", 0.2447, 0.0601, 0.5713], ["O", "4f", 0.3693, 0.5609, 0.2099]], "relaxed_in": "r²SCAN+U (U = 2.3 eV on Co)", "starting_structure": "a guess, made by putting other elements into a known structure and scaling its cell"}, "values": {"band_gap_eV": 2.38, "gap_type": "direct", "least_direct_gap_eV": 2.38, "sizes_of_the_largest_moments_within_atomic_spheres_μB": {"Co": 3.05, "O": 0.19}}, "ground_state": {"method": "r²SCAN+U", "program": "dft", "energy_above_hull_meV_per_atom": 49, "band_gap_eV": 1.0, "magnetic_order": "antiferromagnetic", "kind_of_order_is_decided_in_this_method": false}, "notes_on_the_results": {"notes": ["The remaining notes are on the crystal's structure and ground state.", "In its magnetic order, a distortion shifts atoms by up to 0.02 Å, which is averaged out in the structure that is given."]}, "run_times": {"this_property": ["HSE06 single point with band energies (80 atoms, 4 k-points, bands at 6 k-points, spin-polarised): 2.8 min on 32 vCPUs (AMD EPYC)."]}}